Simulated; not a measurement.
{"formula": "Rb3LiTl4Br8", "space_group": "C2/m", "property": "relaxed structure and formation energy", "method": {"name": "r²SCAN+rVV10", "program": "our DFT code"}, "notes": ["A learned potential took the relaxation's first steps, and DFT finished it. No distortion of lower symmetry was looked for, except any that an order of spins or orbitals brings, so the crystal may be unstable against one.", "The values with spin–orbit coupling rest on a further run, with no atom moved. All the others leave it out. In our tests on six compounds, our DFT code and VASP differed by 0.01 eV per atom on average in the coupling's effect on the formation energy.", "The hull is built from a list of measured and predicted phases of these elements, in the same method. Most of those were relaxed by a learned potential and then loosely by DFT, which in a few left the potential's cell as it was.", "Without spin–orbit coupling, which lowers free atoms of Tl, Pb, Bi and Po, the cohesive energy is too high.", "A label such as Rb1 counts that element's sites, in the structure's order.", "The formation energy is relative to bcc Rb, bcc Li, hcp Tl and solid Br₂.", "Our list of phases has no other structure of this formula, so none was compared.", "Without spin–orbit coupling, the gap in r²SCAN+rVV10 of a halide of Tl or Pb is typically about 10% too narrow.", "With spin–orbit coupling a gap in r²SCAN+rVV10 is usually too narrow, so it needn't be nearer the real one than the gap without."], "caution": "Some of these results are doubtful; see the notes after them.", "values": {"formation_energy_eV_per_atom": -1.374, "energy_above_hull_meV_per_atom": 66, "cohesive_energy_eV_per_atom": 2.96, "band_gap_eV": 3.27, "density_g_per_cm3": 4.97, "volume_Å3_per_atom": 35.91, "magnetic_order": "none", "formation_energy_with_spin_orbit_eV_per_atom": -1.33, "band_gap_with_spin_orbit_eV": 2.96, "dimensions_of_bonding": 3, "is_polar": false, "nearest_neighbours_Å": {"Li–Br": 2.98, "Tl–Br": 3.27, "Rb–Br": 3.32}, "neighbours": {"Rb1 and Rb2": "6 Br at 3.32 to 3.35 Å [RbBr₆ octahedron, angles 80 to 100°]", "Li": "6 Br (4 at 2.98 and 2 at 3.24 Å) [LiBr₆ octahedron]", "Tl1": "6 Br (2 at 3.37 and 4 at 3.61 Å) [TlBr₆ octahedron]", "Tl2 and Tl3": "6 Br at 3.27 to 3.30 Å [TlBr₆ octahedron, angles 79 to 101°]", "Br1 and Br3": "1 Li at 2.98 to 3.24 Å, 3 Tl at 3.27 to 3.61 Å and 2 Rb at 3.32 to 3.35 Å", "Br2": "3 Tl (2 at 3.27 and 1 at 3.28 Å) and 3 Rb (2 at 3.32 and 1 at 3.34 Å)"}, "lowest_mixture_of_other_formulas": [{"formula": "TlBr", "space_group": "Pm-3m", "share_of_atoms": 0.5, "formation_energy_eV_per_atom": -0.954, "structure_is_from": "the Materials Project"}, {"formula": "Rb2LiBr3", "space_group": "Pnma", "share_of_atoms": 0.375, "formation_energy_eV_per_atom": -1.908, "structure_is_from": "Alexandria"}, {"formula": "RbBr", "space_group": "Pm-3m", "share_of_atoms": 0.125, "formation_energy_eV_per_atom": -1.985, "structure_is_from": "the Materials Project"}], "energy_above_that_mixture_meV_per_atom": 66}, "structure": {"cell": {"a": 16.104, "b": 9.3, "c": 9.34, "beta": 124.78}, "sites": [["Rb", "2a", 0, 0, 0], ["Rb", "4e", 0.25, 0.25, 0], ["Li", "2b", 0, 0.5, 0], ["Tl", "2c", 0, 0, 0.5], ["Tl", "2d", 0, 0.5, 0.5], ["Tl", "4f", 0.25, 0.25, 0.5], ["Br", "4i", 0.2548, 0, 0.7509], ["Br", "4i", 0.2521, 0, 0.2563], ["Br", "8j", 0.0021, 0.2757, 0.2303]], "relaxed_in": "r²SCAN+rVV10", "before_relaxation": {"source": "a calculated one from the Alexandria database", "space_group": "C2/m", "cell": {"a": 16.562, "b": 9.542, "c": 9.452, "beta": 124.46}, "sites": [["Rb", "2a", 0, 0, 0], ["Rb", "4e", 0.25, 0.25, 0], ["Li", "2b", 0, 0.5, 0], ["Tl", "2c", 0, 0, 0.5], ["Tl", "2d", 0, 0.5, 0.5], ["Tl", "4f", 0.25, 0.25, 0.5], ["Br", "4i", 0.2379, 0, 0.7341], ["Br", "4i", 0.2528, 0, 0.2567], ["Br", "8j", 0.0018, 0.2858, 0.2212]]}}, "notes_on_the_results": {"notes": ["Through its 6 Br, Li shares edges with 6 Tl, and corners with 6 Tl. Through its 6 Br, Tl1 shares edges with 6 Tl, and corners with 6 Li. Through their 6 Br, Tl2 and Tl3 each share edges with 2 Li and 6 Tl. That count leaves out Rb.", "The RbBr in the mixture lies 3 meV per atom below its usual form, which is in space group Fm-3m (COD 9009737).", "No moments survive from a start with parallel spins.", "Whether the band gap is direct is left open, since the calculated cell is nearly 4 copies of a smaller one, whose bands it folds together."], "on_the_method": {"known_error": "On compounds with a large volume per atom in our tests, it missed measured formation enthalpies by 0.06 eV per atom and volumes by 1.7% on average. Its competing phases and elements may have used any of our builds. Put on one zero, their energies agreed within 0.13 meV per atom in nine of ten, but about one magnetic run in fifty ended in another state."}}, "run_times": {"relaxation_and_ground_state": ["The learned potential PET-MAD, first guess at the structure, which DFT may not use (16 atoms): 15 s on 4 vCPUs (AMD EPYC).", "Our DFT code, r²SCAN+rVV10 single point, 2 runs (16 atoms, 16 k-points): 23 s and 63 s (spin-polarised) on 4 vCPUs (Intel Xeon).", "Our DFT code, r²SCAN+rVV10 relaxation, 3 runs (16 atoms): from 8 s (16 k-points, 2 steps) to 18 s (4×4×4 k-mesh, 2 steps) on 16 vCPUs (Intel Xeon), summing to 37 s.", "Our DFT code, r²SCAN+rVV10 single point with band energies, 2 runs (16 atoms, 16 k-points): 8 s (bands at 23 k-points) and 21 s (bands at 68 k-points) on 16 vCPUs (Intel Xeon).", "Our DFT code, r²SCAN+rVV10+SOC single point with band energies, 2 runs (16 atoms, 16 k-points): 14 s (bands at 9 k-points) and 28 s (with a search for the band edges over many further k-points) on 16 vCPUs (Intel Xeon).", "Together these used 36 vCPU-minutes."]}}